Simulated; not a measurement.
{"formula": "Li2CuCdF6", "space_group": "C2/c", "property": "relaxed structure and formation energy", "method": {"name": "r²SCAN+U (U = 3 eV on Cu)", "program": "dft", "known_error": "On oxides, oxysalts and halides of mono- and divalent Cu in our tests, each left out of the fit of its elements' energies, it missed measured formation enthalpies by 0.02 eV per atom on average. Its competing phases and elements may have used any of our builds. Put on one zero, their energies agreed within 0.13 meV per atom in nine of ten, but about one magnetic run in fifty ended in another state."}, "notes": ["A learned potential took the relaxation's first steps, and DFT finished it. No distortion of lower symmetry was looked for, except any that an order of spins or orbitals brings, so the crystal may be unstable against one.", "The hull is built from a list of measured and predicted phases of these elements, in the same method. Most of those were relaxed by a learned potential and then loosely by DFT, which in a few left the potential's cell as it was.", "The energies of the metals with a U, and of O₂, F₂ and Cl₂, each have a shift that is fitted to measured formation enthalpies.", "A label such as F1 counts that element's sites, in the structure's order.", "The formation energy is relative to bcc Li, Cu's fitted energy, hcp Cd and F₂'s fitted energy.", "Our list of phases has no other structure of this formula, so none was compared.", "In our tests on five chlorides and bromides, the gap in r²SCAN with a U was up to 1.5 eV too narrow. We have tested no fluoride, whose gap may be several eV too narrow.", "r²SCAN+U can choose the wrong magnetic order, or give one to a crystal that really has none."], "caution": "Some of these results are doubtful; see the notes after them.", "values": {"formation_energy_eV_per_atom": -2.529, "energy_above_hull_meV_per_atom": 66, "band_gap_eV": 3.04, "gap_is_direct": false, "least_direct_gap_eV": 3.1, "density_g_per_cm3": 4.2, "volume_Å3_per_atom": 12.01, "magnetic_order": "ferromagnetic", "kind_of_order_is_decided_in_this_method": false, "net_moment_μB_per_formula_unit": 1.0, "dimensions_of_bonding": 3, "is_polar": false, "nearest_neighbours_Å": {"Li–F": 1.85, "Cu–F": 1.89, "Cd–F": 2.22}, "neighbours": {"Li": "4 F (1 at 1.85, 2 at 1.87 and 1 at 1.88 Å) [LiF₄ tetrahedron, angles 102 to 119°]", "Cu": "6 F (2 at 1.89, 2 at 2.00 and 2 at 2.32 Å) [CuF₆ octahedron, uneven bonds, angles 71 to 116°]", "Cd": "6 F (4 at 2.22 and 2 at 2.26 Å) [CdF₆ octahedron, angles 73 to 106°]", "F1": "1 Li at 1.88 Å, 1 Cu at 1.89 Å and 1 Cd at 2.22 Å", "F2": "1 Li at 1.87 Å, 2 Cd at 2.22 and 2.26 Å and 1 Cu at 2.32 Å", "F3": "2 Li at 1.85 and 1.87 Å and 1 Cu at 2.00 Å"}, "shortest_distances_of_other_pairs_Å": {"Li–Li": 3.11, "Li–Cu": 3.17, "Cu–Cd": 3.27, "Cd–Cd": 3.35, "Li–Cd": 3.44}, "lowest_mixture_of_other_formulas": [{"formula": "CuCdF4", "space_group": "I4/mcm", "share_of_atoms": 0.6, "formation_energy_eV_per_atom": -2.203, "structure_is_from": "the Materials Project"}, {"formula": "LiF", "space_group": "Fm-3m", "share_of_atoms": 0.4, "formation_energy_eV_per_atom": -3.182, "structure_is_from": "the Materials Project"}], "energy_above_that_mixture_meV_per_atom": 66}, "structure": {"cell": {"a": 9.588, "b": 9.285, "c": 5.484, "beta": 100.24}, "sites": [["Li", "8f", 0.1881, 0.079, 0.3023], ["Cu", "4e", 0, 0.7962, 0.25], ["Cd", "4e", 0, 0.3961, 0.25], ["F", "8f", 0.103, 0.2194, 0.0765], ["F", "8f", 0.1141, 0.4078, 0.639], ["F", "8f", 0.1491, 0.0899, 0.6236]], "relaxed_in": "r²SCAN+U (U = 3 eV on Cu)", "before_relaxation": {"source": "a calculated one from the Alexandria database", "space_group": "C2/c", "cell": {"a": 10.254, "b": 9.318, "c": 5.519, "beta": 99.97}, "sites": [["Li", "8f", 0.1983, 0.0792, 0.3031], ["Cu", "4e", 0, 0.8217, 0.25], ["Cd", "4e", 0, 0.392, 0.25], ["F", "8f", 0.0971, 0.2082, 0.0748], ["F", "8f", 0.1155, 0.418, 0.6303], ["F", "8f", 0.1517, 0.0975, 0.6244]]}}, "notes_on_the_results": {"notes": ["The lowest orders that were compared lie within 1 meV per magnetic atom of each other, so in this method the crystal would order only below about 10 K, if at all, unless other pairs of spins couple more strongly.", "Through its 4 F, Li shares corners with 2 Li (Li–F–Li 113°), 4 Cu and 3 Cd. Through its 6 F, Cu shares edges with 3 Cd, and corners with 8 Li. Through its 6 F, Cd shares edges with 3 Cu and 2 Cd, and corners with 6 Li.", "The magnetic order is undecided, since the lowest states are too close to rank with confidence.", "The gap depends on the order: in r²SCAN+U and on the same k-points, another state, with opposed spins and no net moment, has a gap that is 0.08 eV wider.", "Occupations of the d shells' natural orbitals, out of 1 for each spin, with U = 3 eV on Cu: Cu, majority 1.00 × 2, 0.99 × 3 and minority 1.00 × 4, 0.19.", "The electrons with a U may settle in several states, and this is the lowest that a search found in this cell.", "The band gap is indirect, from the zone-boundary point k = (1, 0, 0) to a point near k = (0.33, 0, 0.4). Both edges of the gap belong to the minority spin. The least direct gap within one spin lies at the zone-boundary point k = (1, 0, 0). Here k is in the reciprocal axes of the conventional cell."]}, "run_times": {"relaxation_and_ground_state": ["The learned potential PET-MAD, first guess at the structure, which DFT may not use (20 atoms): 11 s on 4 vCPUs (AMD EPYC).", "r²SCAN+U single point, 10 runs (20 atoms): from 10 s (30 k-points, light settings) to 43 s (32 k-points, spin-polarised, light settings) on 4 vCPUs (Intel Xeon), summing to 3.7 min.", "r²SCAN+U single point, 10 runs (spin-polarised): from 12 s (40 atoms, 16 k-points, light settings) to 46 s (20 atoms, 180 k-points) on 16 vCPUs (Intel Xeon), summing to 3.5 min.", "r²SCAN+U search for the lowest filling of the orbitals, 2 runs (20 atoms, 12 k-points, spin-polarised, light settings): 21 s to 1.8 min each on 4 vCPUs (Intel Xeon).", "r²SCAN+U relaxation (20 atoms, 48 k-points, spin-polarised, 8 steps): 36 s on 16 vCPUs (Intel Xeon).", "r²SCAN+U single point with band energies, 2 runs (20 atoms, 180 k-points, spin-polarised): 27 s (bands at 97 k-points) and 44 s (bands at 30 k-points) on 16 vCPUs (Intel Xeon).", "Together these used 1.8 vCPU-hours."]}}